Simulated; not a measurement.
{"material": "amorphous Ga₇₀Zn₃₀ oxide", "family": "amorphous oxide semiconductors", "design": {"base": "Ga", "second": "Zn", "second_percent": 30, "third": null, "third_percent": 0, "fourth": null, "fourth_percent": 0}, "nominal_atomic_percent": {"Ga": 29.79, "O": 57.45, "Zn": 12.77}, "method": "One cell of this glass, which learned potentials quenched from the melt and DFT then relaxed. One cell's values scatter about the glass's. Springs kept the hot anions from pairing. So fast a quench leaves more disorder than a real glass has, and the composition may really crystallise or unmix. VASP then calculated the cells in r²SCAN+rVV10 at one k-point, without spin. A cell counts as relaxed if no force is over 0.15 eV/Å. A learned potential proposes how the ions follow a strain or a field, and directions in which it slides are pinned. That can leave one cell's modulus a fifth too high. The moduli are Voigt's averages, an upper bound. Neighbours are counted within 1.32 times the cation's usual distance to its three nearest anions, and their means are over the cations. The mean bond length averages each kind of bond's median. The formation energy is from the elements' crystals and molecules, whose runs had their own cutoff and k-meshes, with no correction. The electrons' responses are plain r²SCAN's. ε∞ is from our DFT code, by perturbation theory on a 3×3×3 mesh, with the cells as VASP had relaxed them. The ions' part of κ is VASP's, with Born charges from a finite field at one k-point. The spectrum is VASP's, of independent electrons on a 3×3×3 mesh, with the empty bands raised by HSE06's shift. Tauc's line is fitted where α is 30,000 to 200,000 per cm, and no gap is given where it ends well below the cells' lowest transitions. The index is at 633 nm, from our DFT code's ε∞, with that spectrum's dispersion.", "check_against_measurements": {"summary": "Against measurements on dense films and bulk glasses of oxides and oxynitrides, this method's mean error, and its root-mean-square error in a change, were: density 1% low and 5% (45 cases); Young's modulus 18% low and 21% (29 cases); index 1% high and 3% (34 cases); dielectric constant κ 3% low and 37% (76 cases); Tauc gap 13% low and 23% (31 cases, and 1 with no value). Over amorphous materials of all sorts, they were 1% high and 2% for 50 bond lengths, and 1% high and 13% for 53 coordination numbers. No formation energy or thermal conductivity was compared. Those cases had ε∞ from VASP's finite field at one k-point, so the index and κ with our DFT code's ε∞ haven't been compared with measurements.", "properties": {"density": {"bar": "met", "least_change_taken_as_resolved": "12%"}, "Young's modulus": {"bar": "missed, with an error in a change of 21% (23% among films), against a bar of 11% and 64% for predicting no change", "least_change_taken_as_resolved": "26%"}, "refractive index": {"bar": "missed, with an error in a change of 4.1% among films, against a bar of 3.5% and 19% for predicting no change", "least_change_taken_as_resolved": "7%"}, "dielectric constant κ": {"bar": "missed, with an error in a change of 37% (45% among films), against a bar of 15% and 90% for predicting no change", "least_change_taken_as_resolved": "57%"}, "mean bond length": {"bar": "missed, with an error in a change of 2.7% among films, against a bar of 2% and 22% for predicting no change", "least_change_taken_as_resolved": "4%"}, "mean coordination number": {"bar": "missed, with an error in a change of 13% (15% among films), against a bar of 10% and 69% for predicting no change", "least_change_taken_as_resolved": "17%"}}}, "atoms_in_the_cell": {"Ga": 30, "O": 58, "Zn": 13}, "density_g_per_cm3": 5.358, "youngs_modulus_gpa": 108.392, "mean_coordination": 4.326, "mean_bond_length_angstrom": 1.909, "formation_energy_ev_per_atom": -1.901, "static_dielectric_constant": 12.813, "refractive_index": 1.959, "bulk_modulus_gpa": 91.99, "shear_modulus_gpa": 41.573, "electronic_dielectric_constant": 3.713, "hse06_gap_between_levels_at_gamma_ev": 3.343, "failures": [], "structure_from_the_learned_potential": {"cubic_cell_side_angstrom": 10.646, "positions_angstrom": {"Ga": [[6.347, 2.838, 7.162], [5.991, 5.615, 8.71], [3.206, 7.474, 9.445], [3.196, 9.727, 4.5], [2.186, 6.301, 5.083], [6.127, 8.835, 9.579], [2.157, 4.469, 10.228], [10.444, 5.392, 3.946], [8.667, 6.604, 9.49], [2.096, 9.571, 7.252], [6.261, 1.072, 4.355], [8.728, 1.55, 2.42], [6.151, 4.161, 2.114], [3.697, 4.755, 7.441], [3.419, 0.027, 9.733], [8.033, 3.774, 0.084], [3.789, 1.64, 6.782], [9.361, 3.635, 8.216], [4.958, 2.884, 9.896], [10.469, 8.32, 5.574], [3.91, 8.981, 1.457], [7.489, 9.592, 6.545], [8.759, 8.786, 1.605], [8.436, 0.544, 9.166], [0.933, 3.439, 6.334], [0.94, 3.238, 1.867], [0.588, 6.383, 7.959], [3.364, 6.066, 1.988], [6.468, 7.017, 1.146], [3.992, 1.907, 1.863]], "O": [[0.162, 2.172, 5.181], [3.101, 0.766, 5.267], [6.39, 8.72, 7.714], [4.334, 9.015, 3.267], [4.385, 1.288, 0.068], [10.572, 4.794, 7.307], [2.63, 10.194, 0.76], [7.533, 2.677, 1.494], [3.134, 7.439, 0.713], [2.223, 4.793, 1.391], [5.383, 1.012, 2.701], [6.494, 10.016, 5.032], [9.238, 4.84, 9.785], [8.164, 10.467, 1.983], [7.469, 5.299, 1.352], [8.084, 3.25, 6.888], [8.716, 8.318, 5.978], [1.123, 7.185, 6.362], [10.454, 7.314, 3.968], [6.168, 7.045, 5.314], [8.743, 2.355, 9.572], [1.217, 4.731, 4.89], [8.125, 7.844, 0.114], [6.546, 4.27, 3.912], [2.448, 6.915, 3.375], [7.631, 6.134, 8.034], [5.563, 4.541, 7.116], [7.55, 7.721, 2.686], [1.149, 2.994, 10.625], [3.681, 4.087, 9.277], [8.808, 5.31, 4.863], [3.338, 8.779, 6.092], [3.7, 5.682, 5.771], [10.609, 8.839, 1.295], [2.753, 3.246, 6.811], [4.284, 9.099, 9.379], [5.169, 6.038, 2.254], [1.864, 5.978, 9.214], [10.238, 4.316, 2.515], [5.704, 8.918, 0.997], [8.015, 1.72, 4.128], [0.098, 2.333, 7.783], [6.45, 3.989, 9.657], [6.951, 10.504, 9.934], [10.052, 7.509, 8.751], [10.513, 1.566, 2.032], [0.535, 9.884, 6.283], [5.884, 6.92, 10.034], [4.75, 3.466, 1.211], [10.133, 10.639, 9.711], [5.468, 2.06, 5.697], [1.589, 9.909, 3.517], [2.346, 2.137, 2.59], [2.748, 0.519, 8.066], [5.134, 1.933, 8.211], [4.251, 6.521, 8.157], [1.833, 8.624, 8.816], [8.392, 0.352, 7.305]], "Zn": [[0.303, 1.691, 9.611], [8.247, 3.432, 4.932], [5.408, 5.256, 5.061], [6.133, 8.449, 3.911], [1.069, 8.114, 2.727], [7.827, 5.889, 3.3], [0.962, 0.019, 1.689], [7.899, 6.567, 6.199], [10.103, 0.914, 6.52], [0.208, 8.879, 9.89], [6.4, 0.182, 1.169], [1.515, 1.291, 4.189], [4.931, 7.792, 6.717]]}}, "structure_relaxed_by_dft": {"cubic_cell_side_angstrom": 10.624, "positions_angstrom": {"Ga": [[6.349, 2.812, 7.161], [5.982, 5.594, 8.692], [3.207, 7.457, 9.421], [3.186, 9.713, 4.483], [2.192, 6.305, 5.064], [6.127, 8.812, 9.578], [2.149, 4.458, 10.202], [10.421, 5.385, 3.917], [8.659, 6.597, 9.467], [2.08, 9.563, 7.222], [6.24, 1.074, 4.357], [8.705, 1.537, 2.429], [6.151, 4.117, 2.119], [3.688, 4.751, 7.424], [3.409, 0.034, 9.713], [8.042, 3.776, 0.101], [3.777, 1.642, 6.774], [9.363, 3.641, 8.215], [4.957, 2.875, 9.892], [10.446, 8.332, 5.517], [3.9, 8.966, 1.445], [7.464, 9.575, 6.539], [8.739, 8.755, 1.606], [8.429, 0.558, 9.161], [0.929, 3.445, 6.304], [0.933, 3.231, 1.864], [0.592, 6.401, 7.926], [3.363, 6.043, 1.985], [6.452, 6.987, 1.154], [3.969, 1.903, 1.87]], "O": [[0.109, 2.203, 5.143], [3.068, 0.769, 5.265], [6.376, 8.69, 7.709], [4.327, 8.997, 3.255], [4.391, 1.268, 0.091], [10.559, 4.803, 7.283], [2.606, 10.179, 0.758], [7.499, 2.652, 1.496], [3.126, 7.415, 0.709], [2.191, 4.786, 1.397], [5.363, 1.016, 2.709], [6.447, 9.991, 5.037], [9.262, 4.847, 9.786], [8.143, 10.432, 2.005], [7.464, 5.275, 1.356], [8.087, 3.241, 6.89], [8.695, 8.318, 5.942], [1.118, 7.199, 6.322], [10.413, 7.304, 3.917], [6.165, 7.016, 5.292], [8.749, 2.362, 9.574], [1.226, 4.726, 4.855], [8.092, 7.843, 0.097], [6.55, 4.234, 3.916], [2.454, 6.916, 3.358], [7.628, 6.106, 8.017], [5.557, 4.518, 7.103], [7.54, 7.688, 2.687], [1.177, 2.956, 10.601], [3.684, 4.08, 9.263], [8.807, 5.296, 4.87], [3.334, 8.759, 6.077], [3.7, 5.67, 5.75], [10.588, 8.81, 1.273], [2.742, 3.246, 6.794], [4.278, 9.083, 9.377], [5.168, 6.013, 2.271], [1.858, 5.967, 9.187], [10.183, 4.299, 2.489], [5.702, 8.895, 1.0], [8.005, 1.696, 4.144], [0.112, 2.33, 7.754], [6.456, 3.975, 9.643], [6.94, 10.495, 9.925], [10.018, 7.523, 8.705], [10.489, 1.56, 2.033], [0.521, 9.897, 6.25], [5.85, 6.889, 10.025], [4.719, 3.475, 1.211], [10.125, 10.617, 9.699], [5.441, 2.063, 5.693], [1.563, 9.883, 3.511], [2.337, 2.151, 2.618], [2.724, 0.532, 8.055], [5.122, 1.913, 8.211], [4.245, 6.51, 8.131], [1.828, 8.598, 8.78], [8.352, 0.374, 7.295]], "Zn": [[0.352, 1.667, 9.558], [8.287, 3.407, 4.939], [5.405, 5.218, 5.055], [6.122, 8.428, 3.898], [1.077, 8.084, 2.681], [7.795, 5.864, 3.322], [0.934, 0.009, 1.676], [7.895, 6.561, 6.188], [10.047, 0.934, 6.491], [0.216, 8.857, 9.863], [6.382, 0.194, 1.175], [1.473, 1.28, 4.186], [4.924, 7.769, 6.688]]}}, "run_times": ["r²SCAN response to a field in our DFT code, 4 runs (101 atoms): 27 to 30 s each on one H100."]}